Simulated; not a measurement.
{"formula": "SrO", "space_group": "P6_3/mmc", "property": "electronic permittivity and Born charges", "method": {"name": "HSE06 perturbation theory, with the ions held, on the structure from r²SCAN", "program": "dft", "known_error": "In our tests of HSE06 on 19 crystals without moments, the electronic permittivity was typically 2% from the measured one, and at worst 35% too low."}, "notes": ["The indices and the reflectance, at normal incidence, hold well below the gap and above the vibrations, and the polarisability is by Clausius and Mossotti's relation. A single permittivity is a mean over directions, and the single index and the reflectance follow from the mean electronic permittivity. The principal indices are listed lowest first, and the birefringence is their spread.", "Tensors have x along a and y in the plane of a and b, and a Born tensor is that of the atom at its site's listed position, with a row for each direction of the field. An element's sites are numbered in the structure's order.", "The structure's stability wasn't tested in HSE06.", "The remaining notes are on the crystal's structure and ground state.", "The gap in r²SCAN is typically 20 to 30% too narrow, by our tests."], "structure": {"cell": {"a": 3.609, "c": 48.526}, "sites": [["Sr", "2a", 0, 0, 0], ["Sr", "2c", "1/3", "2/3", 0.25], ["Sr", "4e", 0, 0, 0.1254], ["Sr", "4f", "1/3", "2/3", 0.0627], ["Sr", "4f", "1/3", "2/3", 0.6873], ["O", "4e", 0, 0, 0.2181], ["O", "4f", "1/3", "2/3", 0.1564], ["O", "4f", "1/3", "2/3", 0.5309], ["O", "4f", "1/3", "2/3", 0.5946]], "relaxed_in": "r²SCAN", "starting_structure": "a guess, made by putting other elements into another crystal's structure, and relaxing or resizing it with learned potentials"}, "values": {"electronic_permittivity": 3.39, "refractive_index": 1.84, "principal_refractive_indices": [1.839, 1.839, 1.849], "birefringence": 0.01, "reflectance_below_the_gap": 0.088, "electronic_polarisability_Å3_per_formula_unit": 3.62, "electronic_permittivity_tensor": [[3.38, 0, 0], [0, 3.38, 0], [0, 0, 3.42]], "born_charges_e": [{"site": "Sr1", "mean": 2.4, "tensor": [[2.41, 0, 0], [0, 2.41, 0], [0, 0, 2.38]]}, {"site": "Sr2", "mean": 2.32, "tensor": [[2.23, 0, 0], [0, 2.23, 0], [0, 0, 2.49]]}, {"site": "Sr3", "mean": 2.41, "tensor": [[2.4, 0, 0], [0, 2.4, 0], [0, 0, 2.42]]}, {"site": "Sr4", "mean": 2.32, "tensor": [[2.23, 0, 0], [0, 2.23, 0], [0, 0, 2.49]]}, {"site": "Sr5", "mean": 2.41, "tensor": [[2.4, 0, 0], [0, 2.4, 0], [0, 0, 2.42]]}, {"site": "O1", "mean": -2.36, "tensor": [[-2.32, 0, 0], [0, -2.32, 0], [0, 0, -2.44]]}, {"site": "O2", "mean": -2.41, "tensor": [[-2.4, 0, 0], [0, -2.4, 0], [0, 0, -2.45]]}, {"site": "O3", "mean": -2.36, "tensor": [[-2.32, 0, 0], [0, -2.32, 0], [0, 0, -2.44]]}, {"site": "O4", "mean": -2.36, "tensor": [[-2.32, 0, 0], [0, -2.32, 0], [0, 0, -2.44]]}]}, "measured": ["Measured on SrO (Fm-3m): electronic permittivity 3.46.", "Measured on SrO (Fm-3m): electronic permittivity 3.3 (square of refractive index).", "Measured on SrO (Fm-3m): refractive index 1.87 (average index).", "Measured on SrO (rock-salt, Fm-3m): refractive index 1.87 (at 589 nm)."], "ground_state": {"method": "r²SCAN", "program": "dft", "energy_above_hull_meV_per_atom": 37, "magnetic_order": "none"}, "notes_on_the_results": {"notes": ["The remaining notes are on the crystal's structure and ground state.", "The crystal's relaxation began in space group Cmcm with 32 atoms in the primitive cell, and ended within 0.03 Å of the higher symmetry of space group P6_3/mmc.", "The crystal lies 37 meV per atom above another structure of this formula, a measured one (COD 7200689) in space group Fm-3m."]}, "run_times": {"this_property": ["HSE06 single point (32 atoms, 16 k-points): 23 s on 16 vCPUs (AMD EPYC).", "HSE06 DFPT permittivity and Born charges with their ground state (32 atoms, 16 k-points, further k-points of its own for the field's response): 2.9 min on 32 vCPUs (AMD EPYC).", "Together these used 99 vCPU-minutes."]}}